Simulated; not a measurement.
{"material": "amorphous Ge₃₉Sb₁₉Te₂₂Se₂₀", "nominal_atomic_percent": {"Ge": 39.0, "Sb": 19.0, "Se": 20.0, "Te": 22.0}, "how_its_cells_were_made": "A learned potential (a NEP) cooled 6 melts of about 100 atoms (starting temperature 1200 K) at 0.7 K/ps, under 0.3 GPa, and another, PET-MAD, annealed them. VASP, in r²SCAN+rVV10 without spin, then relaxed each glass's atoms and volume at 0 K. The melts were cooled under a load, which was chosen to bring six trial glasses near their measured densities. So fast a quench leaves more disorder than a real glass has, and the composition may really crystallise or unmix.", "cell": "Number 5 of 6. One cell's values scatter about the glass's.", "atoms_in_the_cell": {"Ge": 37, "Sb": 18, "Se": 19, "Te": 21}, "structure": {"method": "A learned potential's quench, last relaxed in r²SCAN+rVV10 by our DFT code.", "cubic_cell_side_angstrom": 14.092, "positions_angstrom": {"Ge": [[12.94, 12.64, 12.23], [14.0, 8.19, 8.28], [3.61, 0.4, 13.7], [8.79, 5.17, 1.09], [7.3, 7.43, 7.19], [1.33, 6.31, 9.05], [12.61, 12.36, 2.58], [9.57, 0.7, 3.34], [4.36, 2.87, 5.5], [12.81, 4.75, 6.29], [5.09, 4.53, 7.14], [13.16, 5.04, 0.18], [12.79, 7.26, 13.32], [10.45, 7.66, 12.76], [9.25, 11.22, 5.44], [13.08, 9.24, 10.34], [4.91, 6.93, 1.85], [6.88, 13.73, 9.57], [13.22, 0.54, 3.4], [1.9, 9.86, 4.98], [0.05, 12.12, 0.5], [1.73, 2.92, 7.98], [7.45, 1.49, 7.29], [9.42, 10.74, 9.37], [9.49, 12.92, 13.45], [11.23, 1.43, 6.64], [4.39, 1.62, 10.46], [5.62, 5.76, 3.86], [13.44, 3.46, 8.31], [3.0, 12.95, 3.23], [11.48, 2.22, 2.75], [6.06, 11.89, 11.24], [3.85, 3.58, 9.07], [4.92, 10.99, 0.67], [9.98, 4.88, 9.94], [7.3, 9.73, 8.43], [10.71, 9.44, 11.06]], "Sb": [[1.68, 1.17, 2.73], [3.26, 5.51, 10.83], [7.74, 4.3, 7.09], [5.87, 6.49, 9.91], [14.09, 4.58, 3.93], [9.91, 12.3, 2.31], [11.68, 5.11, 2.39], [7.29, 2.03, 2.74], [11.26, 1.22, 0.23], [11.74, 8.11, 2.8], [4.65, 7.04, 6.03], [5.91, 9.73, 4.71], [12.1, 7.36, 6.55], [0.33, 12.3, 7.15], [8.08, 4.67, 3.83], [3.59, 13.38, 9.36], [6.51, 7.58, 12.52], [2.39, 7.49, 1.09]], "Se": [[10.76, 3.51, 5.66], [9.3, 0.25, 5.88], [13.3, 8.86, 0.89], [0.38, 7.92, 11.8], [1.61, 9.76, 7.57], [2.9, 2.19, 12.19], [1.7, 5.3, 6.92], [5.99, 9.08, 2.01], [13.32, 0.62, 5.83], [6.46, 1.18, 11.49], [11.2, 11.04, 12.96], [5.94, 1.08, 5.36], [7.44, 4.31, 9.81], [2.3, 1.78, 5.95], [13.97, 11.43, 10.37], [1.04, 0.35, 0.35], [9.34, 5.67, 12.21], [13.57, 5.05, 10.08], [5.51, 9.79, 10.03]], "Te": [[2.03, 10.92, 1.87], [12.56, 3.05, 12.68], [6.04, 5.31, 0.05], [2.97, 12.37, 5.83], [1.66, 4.84, 0.44], [1.03, 0.33, 9.32], [9.32, 8.13, 0.97], [10.12, 7.3, 8.72], [8.49, 8.55, 4.93], [3.79, 8.44, 12.83], [7.37, 11.1, 13.4], [0.33, 7.35, 4.16], [9.39, 13.19, 10.34], [8.6, 2.27, 0.12], [3.45, 12.28, 11.98], [6.89, 11.78, 6.87], [11.72, 1.59, 9.16], [11.12, 10.93, 7.41], [13.32, 10.77, 4.66], [5.58, 12.71, 2.79], [3.94, 3.87, 3.16]]}}, "density": {"method": "The volume that VASP's r²SCAN+rVV10 gave after the learned potential's quench.", "known_error": "It was about 4% under the measured density in 32 chalcogenide glasses and films.", "g_per_cm3": 5.38}, "thermal_conductivity": {"method": "Calculated by the harmonic theory of Allen and Feldman, in r²SCAN+rVV10 without spin, by our plane-wave PAW DFT code. That relaxed the cell's atoms again at its volume, to 0.003 eV/Å, and found its force constants by perturbation theory, at 300 eV and Γ. They were interpolated to 4×4×4 wavevectors. The long-ranged forces of the Born charges are left out in this cell, where the filled and empty levels at that k-point, which may be a defect's, lie within 0.5 eV, and the levels there are smeared by 0.05 eV. A mode's diffusivity sums its couplings to the others by the heat flux, and we gave that sum's delta function a Gaussian's standard deviation of 0.37 meV, which is four spacings of the lower half of the modes. The modes have Bose–Einstein statistics, and the structure is frozen at every temperature. Anharmonicity, the long free paths of sound waves, any electrons' heat and a film's interfaces are left out.", "known_error": "It usually reads low, and it failed its check on changes. For about 35 chalcogenide glasses and films at room temperature, it gave a median of about 0.75 of the measured value, and 0.6 to 1.15 for eight in ten. Most bulk selenides read about 0.7, as did Ge₂Sb₂Te₅, the best-measured film, while one laboratory's films and two Te-rich glasses mostly read high. It followed the changes among bulk Ge–Ga–Se glasses, but among like tellurides it did worse than assuming none. Other temperatures are unchecked, and many such glasses soften or crystallise below 600 K.", "at_300_k_w_per_m_k": 0.169, "along_x_y_and_z_at_300_k_w_per_m_k": [0.161, 0.168, 0.178], "by_temperature_w_per_m_k": {"100 K": 0.156, "150 K": 0.164, "200 K": 0.167, "250 K": 0.168, "300 K": 0.169, "400 K": 0.17, "500 K": 0.17, "600 K": 0.17}}, "run_times": ["r²SCAN+rVV10 relaxation, perturbation theory and Allen–Feldman sums in our DFT code (95 atoms): 842 s on 16 vCPUs (AMD EPYC)."]}